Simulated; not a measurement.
{"property": "adsorption energy", "adsorbate": "In(acac)3", "adsorbate_name": "tris(acetylacetonato)indium", "adsorbate_formula": "C15H21InO6", "surface": "α-cristobalite SiO₂(101) with 4.9 single silanols per nm²", "series": ["Adsorption of compounds of In on α-cristobalite SiO₂(101) with 4.9 single silanols per nm², changing the ligands", "Adsorption of the compounds M(acac)3 on α-cristobalite SiO₂(101) with 4.9 single silanols per nm², changing the central atom M", "Adsorption of In(acac)3 on hydroxylated crystalline oxides, changing the oxide", "Adsorption of In(acac)3 on the metals, nitrides and oxides that meet in selective deposition, changing the surface"], "definition": "The energy of the slab with one adsorbate, less those of the relaxed clean slab and the free adsorbate, so that a negative one means binding. It has no zero-point, thermal or spin–orbit term.", "method": "Plane-wave PAW DFT, with a dipole correction and Gaussian smearing of 0.01 eV, extrapolated to none. r²SCAN+rVV10 relaxed the slabs at a cutoff of 570 eV with the Γ point. rev-vdW-DF2, RPBE-D3, HSE06-D3 and ωB97M-V are self-consistent single points on those structures, at 510 eV (570 for ωB97M-V). D3 is the dftd3 library's, with zero damping for RPBE and Becke–Johnson damping for HSE06. The free adsorbate is in a box, at Γ, relaxed from a conformer that the learned potential OrbMol chose. The DFT code's cutoffs are the middle of a smooth edge, and its single points have its search for lower electronic states. The slab's runs have no spin, and that with the adsorbate was tested for a magnetic state.", "slab": "The slab was cut from the bulk crystal, with two sheets of tetrahedra. Its lowest layers are held at the bulk's places, and their cut bonds are capped with H. Its top was annealed with the learned potential PET-MAD-S 1.6, and r²SCAN+rVV10 then chose among several forms. Its cell has 64 O, 32 Si and 16 H, and one adsorbate on one side, which is 0.61 per nm².", "search": "The learned potential PET-MAD with D3 and another learned potential proposed poses from 240 starts and 64 further moves. DFT took a few steps in 10 trials, and went on to relax 5. The search was for the whole molecule, and didn't look for its reactions, whose products may lie much lower. Starts were put in contact, so a barrier may lie between the gas and a structure here.", "known_errors": "Against 14 measured energies of small molecules on hydroxylated silica, r²SCAN+rVV10 failed our check. It missed them by 0.51 eV on average (95% of their mean), mostly binding too strongly, and changes between like cases by 0.30 eV (326%). The other methods' errors in the energies were 83% in rev-vdW-DF2, 78% in RPBE-D3, 101% in HSE06-D3 and 93% in ωB97M-V. All but one of those cases set a powder against the best site of a small patch of glass, which has deep hollows and strained Si. They leave out additions across a Si–O bond, by a rule made after the first results. On quartz, the one crystal, r²SCAN+rVV10's error was 5%. None of those adsorbates had In. In 76 adsorptions of molecules on silicon and, less often, its oxide and nitride, mostly weak ones, the mean differences from our values corrected to CCSD(T) were 8% (0.05 eV) for r²SCAN+rVV10, 10% for rev-vdW-DF2, 12% for ωB97M-V, 15% for RPBE-D3 and 17% for HSE06-D3. In 70 random cases, two searches that were at least as thorough as this one differed by over 0.05 eV in five (by up to 1.2 eV, or about 50%), and in a sixth only one of them found a minimum with the molecule whole. So a lower structure is missed in a few per cent or more. In 25 cases, 1.3 to 2 times the area moved the energy by 0.02 eV on average (1%), and 0.19 at most. In 27 cases on nine crystalline faces, a slab half as thick again moved it by 0.01 eV on average (1%) and 0.08 at most, but on rutile TiO₂(110) the thickness moved it by up to 0.3 eV (12%).", "adsorption_energy_eV": {"r²SCAN+rVV10": -1.51, "rev-vdW-DF2": -1.35, "RPBE-D3": -1.33, "HSE06-D3": -1.55, "ωB97M-V": -1.52}, "agreement": "The 5 functionals agree on the sign. They span 0.22 eV, or 15% of r²SCAN+rVV10's value.", "log10_of_the_desorption_rate_per_s": {"about": "Only an estimate, which takes the binding energy for the barrier. Its prefactor of 1e16 per second is assumed, and could be off by two or three powers of ten. Each 0.1 eV of error in the energy is about another, and r²SCAN+rVV10 mostly binds too strongly, so the true rate is probably higher, and may lie outside the range. A reaction may come first.", "150 °C": {"r²SCAN+rVV10": -2, "range_over_the_functionals": [-2, 0]}, "300 °C": {"r²SCAN+rVV10": 3, "range_over_the_functionals": [2, 4]}}, "in_r²SCAN+rVV10": {"geometry": {"about": "A bond here is a distance within 0.4 Å of the sum of two covalent radii, or 0.3 Å with H.", "binding": "No atom of it is within bonding distance of the surface. It accepts 2 hydrogen bonds.", "hydrogen_bonds_ang": [{"surface O–H···O": 1.69}, {"surface O–H···O": 1.71}], "height_of_its_lowest_C_over_the_outermost_O_ang": 1.08, "its_most_changed_bonds_free_and_adsorbed_ang": {"In–O": [[2.142, 2.181], [2.14, 2.163], [2.138, 2.122], [2.138, 2.127]], "C–O": [[1.271, 1.29], [1.271, 1.289], [1.271, 1.278], [1.271, 1.276]]}, "largest_move_in_the_slab_but_for_H_ang": {"O": 0.4}, "shortest_distance_to_its_periodic_images_ang": 4.43}, "parts_of_the_energy_eV": {"straining_the_slab": 0.25, "straining_the_adsorbate": 0.08, "between_its_periodic_images_without_the_slab": -0.02, "joining_the_two_in_those_shapes": -1.82}, "rVV10's_term_within_the_whole_eV": -0.61, "bader_charges_e": {"net_on_the_adsorbate's_atoms": 0.08, "at_its_closest_bonds_before_and_after": {"surface H (which had bonds to 1 O)": [0.62, 0.66], "adsorbate O (which had bonds to 1 C and 1 In)": [-1.23, -1.24]}}, "dipole_of_the_free_adsorbate_debye": 0.27, "shift_of_the_vacuum_level_on_adsorption_eV": -0.8, "other_relaxed_structures": [{"binding": "No atom of it is within bonding distance of the surface. It accepts 2 hydrogen bonds.", "energy_from_the_same_zero_eV": -1.48}], "structure": {"about": "In Å, from the slab's nearest atom, with z along the outward normal.", "cell_ang": [[12.857, 0.0, 0.0], [-2.052, 12.692, 0.0], [0.0, 0.0, 32.0]], "adsorbate": ["In 1.32 0.28 2.96", "C 3.08 3.69 0.82", "C 2.08 2.94 1.64", "O 2.03 1.67 1.44", "C 1.26 3.63 2.52", "C 0.21 3.08 3.28", "C -0.71 4.00 4.03", "O -0.07 1.84 3.37", "H 4.06 3.20 0.88", "H 3.17 4.73 1.12", "H 2.77 3.66 -0.23", "H 1.38 4.70 2.56", "H -0.65 3.75 5.10", "H -0.46 5.05 3.89", "H -1.73 3.81 3.72", "C -1.82 -1.88 0.65", "C -0.95 -1.51 1.81", "O -0.01 -0.67 1.55", "C -1.20 -2.08 3.06", "C -0.50 -1.84 4.25", "C -0.91 -2.57 5.50", "O 0.48 -1.04 4.40", "H -1.21 -2.33 -0.14", "H -2.61 -2.58 0.92", "H -2.29 -0.98 0.24", "H -2.02 -2.78 3.11", "H -1.74 -3.25 5.33", "H -0.05 -3.12 5.88", "H -1.19 -1.84 6.26", "C 5.20 -1.45 1.82", "C 4.20 -0.66 2.60", "O 2.97 -0.94 2.37", "C 4.66 0.32 3.49", "C 3.90 1.13 4.34", "C 4.59 2.09 5.26", "O 2.62 1.14 4.42", "H 5.26 -1.01 0.82", "H 6.19 -1.43 2.26", "H 4.85 -2.47 1.71", "H 5.74 0.44 3.55", "H 5.67 2.04 5.19", "H 4.27 1.89 6.29", "H 4.26 3.11 5.02"], "nearest_atoms_of_the_slab": ["H 0.00 0.00 0.00", "H 3.01 0.90 0.26", "H 3.47 -2.07 -0.52", "O -0.44 -4.13 -1.77", "O 2.41 2.10 -2.22", "O 3.55 0.46 -0.44", "O -0.01 0.46 -0.88", "O 3.75 -2.97 -0.72", "O -4.11 -0.90 -1.78", "H 6.70 -3.20 -0.20", "O 1.23 5.35 -1.78", "O 7.40 -2.56 -0.35", "O 0.70 -1.77 -2.23", "O -1.63 -0.79 -2.65", "O 4.99 2.26 -1.79", "H -0.11 2.65 -0.43", "Si 3.74 1.23 -1.84", "Si -0.11 -0.37 -2.26", "O 3.73 5.58 -2.51", "O 6.13 -1.09 -2.20", "O -0.36 3.59 -0.47", "Si -3.09 -0.14 -2.78", "Si 0.58 -3.31 -2.73", "Si -0.04 4.35 -1.88", "Si -1.71 -5.13 -1.86", "O -3.02 -4.26 -2.22", "O 5.41 6.60 -0.74", "Si 7.48 -1.91 -1.83"]}}, "orbital_levels_from_the_vacuum_eV": {"about": "A thin slab's edges differ from a thick crystal's, and may be those of either face. An empty level within 1.2 eV of the vacuum is left out.", "r²SCAN+rVV10": {"clean_slab_over_the_whole_zone": {"highest_filled": -8.31, "lowest_empty": -1.59}, "free_adsorbate": {"highest_filled": -5.69, "lowest_empty": -1.92}, "with_the_adsorbate_on_the_mesh": {"highest_filled": -5.79, "lowest_empty": -2.25, "shares_of_those_on_the_adsorbate": [0.99, 0.99]}}, "HSE06": {"clean_slab_over_the_whole_zone": {"highest_filled": -9.17, "lowest_empty": -1.4}, "free_adsorbate": {"highest_filled": -6.17, "lowest_empty": -1.58}, "with_the_adsorbate_on_the_mesh": {"highest_filled": -6.26, "lowest_empty": -1.9, "shares_of_those_on_the_adsorbate": [0.99, 0.99]}}}, "runs_below": "They are those on the slab with its adsorbate, and any that ran out of memory. The references' had like inputs, and are left out with their warnings. The first steps were stopped after six on purpose, which the DFT code can call a failure.", "run_times": ["relaxations with a learned potential, and not DFT (155 atoms): 80 s on one shared H100.", "search for poses with the learned potential PET-MAD-S 1.6.0 and D3 (155 atoms): 3,623 s on 16 vCPUs (AMD EPYC).", "r²SCAN+rVV10 first steps from several poses in the DFT code, 3 runs (155 atoms): 172 to 721 s each on 8 vCPUs (AMD EPYC, Intel Xeon).", "r²SCAN+rVV10 relaxation, 5 runs (155 atoms): 53 to 1,160 s each on 8 vCPUs (AMD EPYC).", "run in the DFT code that needed more memory, 3 runs: 46 to 141 s each on 8 vCPUs (AMD EPYC).", "r²SCAN+rVV10 single point, 2 runs (155 atoms): 99 to 151 s each on 16 vCPUs (AMD EPYC).", "rev-vdW-DF2 and RPBE single points (155 atoms): 93 s on 8 vCPUs (Intel Xeon).", "HSE06 single point (155 atoms): 21 s on one H200.", "ωB97M-V single point (155 atoms): 32 s on one H200."]}